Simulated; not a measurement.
{"material": "amorphous SiO₂/largely crystalline HfO₂ with an oxide layer of 50% Ca and 50% Na", "family": "dipole layers between amorphous silica and largely crystalline hafnia", "design": {"dopant": "Na", "codopant": "Ca", "share": 50}, "added_cations_1e14_per_cm2": {"Ca": 3.63, "Na": 3.63}, "method": "Learned potentials made this structure. NEP89 quenched the two films, and PET-MAD relaxed them, and then, with every mass set to 25 u, melted the middle of the stack at 5000 K, held it at 3200 K for 4.5 ps, cooled it to 1400 K in 9 ps and then to 100 K, and relaxed it. r²SCAN at 500 eV (PAW, Γ point, dipole correction) then relaxed it for up to 12 steps, towards 0.12 eV/Å. Atoms tagged 0 stayed where the potentials put them, and those tagged 2 moved as one body. The undoped stacks' and crystalline oxides' values were calculated beforehand in the DFT code, with the same PAW files. A threshold shift is the vacuum step of a blank, which is the same stack with a layer of HfO₂, less this stack's.", "check_against_measurements": "This method missed its check: for six elements, differences between mean shifts were 0.32 V off, where 0.25 was allowed and predicting no change gives 0.44. That supports a large change's direction, and not its size. The other quantities are unchecked. No measured shift was compared for Ca. No measured shift was compared for Na.", "limits": "There is no silicon channel, gate metal or fixed charge, and the layer was put at the interface by hand. The potentials have no explicit long-range electrostatics. PET-MAD's energies favour large dipoles more than r²SCAN's do, so it probably exaggerates differences between layers. The slab's free faces can set its gap. The melt's height is fixed by an assumed volume for each oxide, which the added thickness mostly repeats.", "note": "This is one small glass. Its step scatters from glass to glass by 0.6 to 1.2 V, depending on the layer, so only the mean of many is a prediction. A state's shares are as the DFT code divides it among the atoms, and another division would give other shares.", "zero_of_the_shifts": "The blank only adds HfO₂ to HfO₂, which should shift nothing, yet its vacuum step lies 0.26 ± 0.05 V from that of the stack with no layer, for an unknown cause. So the zero of these shifts is unsure by about that much, and those from the blank were mostly more negative than the measured ones.", "threshold_shift_of_all_cells_V": {"mean": -1.185, "standard_error": 0.087, "cells": 128, "mean_from_the_stack_with_no_layer": -0.92}, "r2SCAN": {"vacuum_step_hafnia_less_silica_eV": -0.096, "slab_gap_eV": 4.038, "highest_filled_state_shares": {"O": 0.94, "Si": 0.0, "Hf": 0.05, "Ca": 0.01, "Na": 0.0}, "lowest_empty_state_shares": {"O": 0.62, "Si": 0.2, "Hf": 0.01, "Ca": 0.06, "Na": 0.11}, "threshold_shift_V": -0.638, "largest_force_left_eV_per_angstrom": 0.108, "dopants": {"Ca": {"effective_coordination_number": 4.69, "oxygen_bond_angstrom": 2.316, "share_of_its_oxygens_on_Si": 0.61, "share_of_its_oxygens_on_Hf": 0.67}, "Na": {"effective_coordination_number": 3.54, "oxygen_bond_angstrom": 2.434, "share_of_its_oxygens_on_Si": 0.64, "share_of_its_oxygens_on_Hf": 0.36}}, "Si_O_Si_bridges": 41, "oxygens_on_one_Si": 14, "O_O_bonds": 0}, "structure_from_the_learned_potentials": {"cell_angstrom": [10.5, 10.5, 29.0], "elements": "O O Si O O O O O O O Si O O O Si Si O O Si Si O O Si Si O O Si O Si Si O Si Si Si Si Si O Si Si O Si O Si O O O O O Si O O O O O O Si O O O O O O O Si O O Si O O O O O O Hf Hf Hf O O O Hf O O O O O Hf O O O Hf Hf Hf O O O Hf O O O O O Hf O O O O O O O Hf O O O O Hf O Hf O O Hf Hf O O O Hf O O O O O Hf O Hf Hf Hf Hf O Hf O O O Hf O Hf Ca O Ca Ca O O O O Na O Na Na Ca Na", "tags": "10100010110100101111011010000011100011111111101011110000100000100001011122112221211122111112122221211212212122121111121221112222222111121112222111111111111111", "positions_angstrom": [[8.773, 9.047, 10.357], [10.096, 2.97, 6.402], [1.386, 9.675, 12.934], [10.276, 7.886, 8.526], [8.275, 9.634, 7.882], [0.673, 5.413, 7.644], [7.49, 3.014, 10.288], [6.567, 9.819, 5.737], [1.23, 6.303, 10.112], [2.166, 0.31, 13.713], [7.968, 6.648, 6.751], [6.414, 6.247, 13.415], [10.433, 0.871, 7.947], [6.603, 4.826, 8.743], [7.736, 5.551, 12.861], [10.237, 1.318, 6.392], [4.354, 3.215, 13.686], [8.702, 1.597, 13.424], [8.057, 0.466, 14.405], [2.574, 5.611, 10.743], [8.426, 7.992, 5.895], [3.489, 2.399, 11.363], [4.072, 3.711, 12.234], [3.906, 7.888, 8.301], [3.678, 6.794, 10.94], [9.047, 0.356, 5.768], [1.273, 0.52, 8.778], [5.052, 3.951, 6.922], [8.095, 9.594, 6.269], [8.754, 8.41, 8.834], [5.29, 4.214, 11.202], [3.748, 8.411, 11.204], [3.041, 2.82, 9.872], [2.573, 0.771, 6.238], [4.541, 2.48, 7.372], [5.128, 10.182, 6.402], [0.775, 8.596, 13.99], [9.422, 3.065, 13.226], [9.917, 10.266, 10.71], [5.024, 9.069, 11.91], [6.665, 4.426, 10.348], [2.355, 8.898, 11.848], [3.082, 7.485, 18.926], [2.815, 4.398, 9.644], [2.799, 4.793, 12.142], [2.347, 10.496, 7.674], [6.464, 0.446, 14.594], [4.578, 6.407, 8.152], [9.113, 2.811, 10.192], [9.799, 3.276, 11.584], [7.553, 5.516, 11.176], [9.262, 1.166, 10.231], [7.896, 7.128, 8.32], [5.435, 1.147, 7.084], [3.135, 2.264, 6.576], [9.962, 4.317, 7.364], [8.314, 9.427, 13.734], [4.354, 2.448, 8.979], [2.32, 7.533, 8.062], [6.473, 6.124, 6.394], [8.878, 5.3, 6.641], [1.109, 0.936, 5.557], [3.977, 8.861, 9.617], [0.96, 6.769, 8.538], [9.624, 3.639, 8.811], [4.681, 8.892, 7.288], [5.628, 5.337, 7.545], [1.8, 1.891, 9.451], [3.78, 10.468, 5.478], [10.5, 10.201, 12.179], [2.601, 8.83, 18.098], [0.768, 9.955, 9.838], [5.804, 5.724, 21.511], [7.058, 2.222, 23.092], [8.728, 3.886, 18.28], [6.063, 2.225, 19.371], [8.527, 5.726, 21.698], [5.804, 2.223, 21.51], [5.766, 0.474, 23.467], [6.274, 9.26, 19.356], [5.765, 7.479, 23.467], [7.111, 7.417, 19.471], [7.814, 9.182, 17.862], [10.394, 7.466, 16.237], [0.512, 3.975, 23.459], [9.643, 7.475, 21.985], [7.726, 5.576, 17.804], [9.982, 7.497, 19.557], [7.264, 3.936, 19.707], [3.65, 0.376, 18.044], [8.779, 0.541, 17.933], [7.061, 9.221, 23.092], [7.283, 0.519, 19.494], [3.279, 2.226, 21.707], [5.807, 9.22, 21.509], [9.641, 3.975, 21.984], [0.512, 0.474, 23.46], [2.599, 6.109, 18.189], [8.528, 9.224, 21.699], [4.711, 4.016, 19.88], [4.528, 7.482, 19.669], [4.391, 7.478, 21.997], [10.409, 9.703, 17.736], [8.208, 7.473, 23.515], [2.953, 3.975, 23.519], [2.013, 0.58, 19.325], [5.765, 3.977, 23.468], [9.969, 3.959, 19.924], [8.206, 3.975, 23.511], [1.804, 9.224, 23.092], [10.204, 5.391, 17.818], [0.511, 7.475, 23.46], [7.524, 2.302, 17.773], [4.563, 2.235, 17.948], [6.162, 5.644, 19.283], [1.936, 3.831, 19.193], [0.794, 2.184, 19.457], [0.555, 5.719, 21.503], [1.907, 7.502, 20.052], [1.805, 5.722, 23.091], [7.06, 5.725, 23.092], [2.664, 0.731, 16.427], [4.756, 0.456, 19.903], [10.108, 2.269, 17.874], [9.642, 0.476, 21.986], [3.276, 9.227, 21.706], [2.952, 0.475, 23.522], [3.277, 5.726, 21.705], [0.551, 2.223, 21.505], [8.208, 0.473, 23.514], [4.393, 0.476, 21.998], [9.953, 0.467, 19.877], [9.385, 7.881, 14.546], [0.813, 9.29, 19.417], [8.838, 7.29, 17.673], [4.393, 3.977, 21.995], [2.783, 4.001, 16.197], [3.598, 4.141, 17.918], [5.125, 5.365, 17.599], [0.554, 9.22, 21.504], [8.525, 2.224, 21.698], [1.806, 2.224, 23.091], [2.951, 7.475, 23.52], [0.854, 5.673, 19.399], [2.131, 2.378, 14.83], [5.146, 9.552, 17.694], [6.464, 9.154, 15.974], [6.998, 8.176, 12.29], [8.155, 4.114, 13.448], [0.154, 3.332, 14.176], [8.956, 6.638, 13.059], [8.785, 0.379, 15.861], [5.356, 4.825, 15.108], [7.893, 7.493, 15.824], [4.519, 0.818, 13.666], [0.926, 5.254, 15.862], [1.373, 9.442, 16.051], [5.204, 0.433, 10.082]]}, "structure_after_r2SCAN": {"cell_angstrom": [10.5, 10.5, 29.0], "elements": "O O Si O O O O O O O Si O O O Si Si O O Si Si O O Si Si O O Si O Si Si O Si Si Si Si Si O Si Si O Si O Si O O O O O Si O O O O O O Si O O O O O O O Si O O Si O O O O O O Hf Hf Hf O O O Hf O O O O O Hf O O O Hf Hf Hf O O O Hf O O O O O Hf O O O O O O O Hf O O O O Hf O Hf O O Hf Hf O O O Hf O O O O O Hf O Hf Hf Hf Hf O Hf O O O Hf O Hf Ca O Ca Ca O O O O Na O Na Na Ca Na", "tags": "10100010110100101111011010000011100011111111101011110000100000100001011122112221211122111112122221211212212122121111121221112222222111121112222111111111111111", "positions_angstrom": [[8.796, 9.088, 10.338], [10.096, 2.97, 6.402], [1.435, 9.752, 12.875], [10.276, 7.886, 8.526], [8.275, 9.634, 7.882], [0.673, 5.413, 7.644], [7.502, 3.03, 10.305], [6.567, 9.819, 5.737], [1.22, 6.294, 10.112], [2.161, 0.426, 13.652], [7.968, 6.648, 6.751], [6.406, 6.356, 13.389], [10.433, 0.871, 7.947], [6.603, 4.826, 8.743], [7.74, 5.715, 12.793], [10.237, 1.318, 6.392], [4.376, 3.254, 13.692], [8.706, 1.774, 13.38], [8.111, 0.575, 14.276], [2.562, 5.608, 10.747], [8.426, 7.992, 5.895], [3.526, 2.407, 11.363], [4.099, 3.728, 12.226], [3.906, 7.888, 8.301], [3.647, 6.799, 10.956], [9.047, 0.356, 5.768], [1.273, 0.52, 8.778], [5.052, 3.951, 6.922], [8.095, 9.594, 6.269], [8.754, 8.41, 8.834], [5.307, 4.238, 11.201], [3.747, 8.418, 11.185], [3.049, 2.818, 9.874], [2.573, 0.771, 6.238], [4.541, 2.48, 7.372], [5.128, 10.182, 6.402], [0.951, 8.627, 13.948], [9.45, 3.235, 13.188], [9.932, 10.283, 10.686], [4.979, 9.095, 11.93], [6.687, 4.449, 10.349], [2.359, 8.977, 11.767], [3.186, 7.73, 18.903], [2.812, 4.395, 9.65], [2.801, 4.781, 12.14], [2.347, 10.496, 7.674], [6.54, 0.163, 14.054], [4.578, 6.407, 8.152], [9.124, 2.84, 10.199], [9.832, 3.373, 11.555], [7.572, 5.551, 11.137], [9.296, 1.205, 10.243], [7.896, 7.128, 8.32], [5.435, 1.147, 7.084], [3.135, 2.264, 6.576], [9.962, 4.317, 7.364], [8.745, 9.62, 13.812], [4.354, 2.448, 8.979], [2.32, 7.533, 8.062], [6.473, 6.124, 6.394], [8.878, 5.3, 6.641], [1.109, 0.936, 5.557], [4.001, 8.849, 9.612], [0.96, 6.769, 8.538], [9.624, 3.639, 8.811], [4.681, 8.892, 7.288], [5.628, 5.337, 7.545], [1.81, 1.882, 9.467], [3.78, 10.468, 5.478], [10.555, 10.274, 12.139], [2.73, 9.069, 18.054], [0.769, 9.939, 9.808], [5.932, 5.986, 21.462], [7.187, 2.484, 23.043], [8.799, 4.143, 18.274], [6.16, 2.484, 19.338], [8.655, 5.988, 21.648], [5.933, 2.485, 21.461], [5.895, 0.736, 23.418], [6.44, 9.513, 19.364], [5.893, 7.741, 23.418], [7.237, 7.636, 19.415], [8.024, 9.416, 17.905], [10.51, 7.657, 16.242], [0.64, 4.237, 23.41], [9.771, 7.737, 21.936], [7.782, 5.795, 17.728], [10.114, 7.796, 19.432], [7.363, 4.211, 19.697], [3.791, 0.604, 17.984], [8.87, 0.828, 17.907], [7.189, 9.483, 23.043], [7.428, 0.79, 19.471], [3.407, 2.488, 21.658], [5.935, 9.482, 21.46], [9.77, 4.237, 21.935], [0.641, 0.736, 23.41], [2.703, 6.355, 18.166], [8.657, 9.486, 21.65], [4.813, 4.273, 19.818], [4.64, 7.709, 19.625], [4.519, 7.74, 21.948], [10.592, 10.097, 17.584], [8.336, 7.735, 23.466], [3.082, 4.237, 23.47], [2.132, 0.875, 19.192], [5.894, 4.239, 23.418], [10.084, 4.215, 19.882], [8.334, 4.237, 23.462], [1.932, 9.486, 23.043], [10.276, 5.634, 17.8], [0.64, 7.737, 23.41], [7.592, 2.578, 17.767], [4.655, 2.476, 17.908], [6.234, 5.893, 19.225], [2.038, 4.09, 19.156], [0.896, 2.45, 19.41], [0.683, 5.981, 21.454], [2.013, 7.776, 20.02], [1.933, 5.984, 23.042], [7.188, 5.987, 23.043], [3.014, 0.819, 16.224], [4.896, 0.712, 19.852], [10.194, 2.537, 17.825], [9.77, 0.738, 21.937], [3.405, 9.489, 21.657], [3.081, 0.737, 23.472], [3.405, 5.988, 21.656], [0.68, 2.485, 21.456], [8.336, 0.735, 23.465], [4.521, 0.738, 21.949], [10.083, 0.712, 19.816], [9.567, 7.959, 14.518], [0.897, 9.566, 19.319], [8.916, 7.478, 17.644], [4.521, 4.239, 21.946], [2.818, 4.144, 16.182], [3.684, 4.367, 17.876], [5.198, 5.59, 17.526], [0.682, 9.482, 21.455], [8.653, 2.486, 21.649], [1.934, 2.486, 23.042], [3.079, 7.737, 23.471], [0.966, 5.93, 19.356], [2.206, 2.533, 14.778], [5.314, 9.791, 17.705], [6.691, 9.488, 16.073], [6.868, 8.535, 12.823], [8.202, 4.292, 13.421], [0.192, 3.483, 14.139], [8.938, 6.809, 13.016], [8.392, 0.701, 15.868], [5.401, 4.986, 15.079], [7.994, 7.751, 15.762], [4.431, 0.828, 13.877], [0.918, 5.305, 15.824], [1.588, 9.559, 15.98], [5.161, 0.527, 10.44]]}, "run_times": ["melt and quench of 2 cells with the learned potential PET-MAD, 64 runs (158 atoms): 2,185 to 5,118 s each on 4 vCPUs (AMD EPYC, Intel Xeon).", "r²SCAN relaxation, 128 runs (158 atoms): 114 to 1,376 s each on 16 vCPUs (AMD EPYC, Intel Xeon).", "HSE06 single point, 4 runs (158 atoms): 381 to 628 s each on 16 vCPUs (AMD EPYC)."]}